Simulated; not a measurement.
{"formula": "Rb2FePu3O12", "space_group": "C2/m", "property": "relaxed structure and formation energy", "method": {"name": "r²SCAN", "program": "dft", "known_error": "On compounds of Pa to Cm in our tests, with or without rVV10, it missed over 50 measured formation enthalpies by 0.07 to 0.08 eV per atom and 147 volumes by 2.2% on average."}, "notes": ["A learned potential took the relaxation's first steps, and DFT finished it. No distortion of lower symmetry was looked for, except any that an order of spins or orbitals brings, so the crystal may be unstable against one.", "The values with spin–orbit coupling rest on a further run, with no atom moved and the spins started along c. All the others leave it out. With Pa to Cm we haven't tested the coupling's effect on the formation energy against measurement, and it can differ much between functionals and between programs.", "The hull is built from a list of measured and predicted phases of these elements, in the same method. Most of those were relaxed by a learned potential and then loosely by DFT, which in a few left the potential's cell as it was.", "In our tests the cohesive energies of 22 transition metals missed by 0.4 eV per atom on average, and a compound carries its elements' errors in proportion.", "In our tests the cohesive energies of Th to Cm missed by up to 1 eV per atom.", "The density takes Pu's mass number as 244.", "A label such as Pu1 counts that element's sites, in the structure's order.", "Our list of phases has no other structure of this formula, so none was compared.", "A partly filled 5f shell has several states in r²SCAN, and a calculation can end in one that is up to 0.1 eV per atom above the lowest, with another gap and another ranking of the magnetic orders. An order of the 5f electrons can distort a crystal far more here than it really does: in our tests it strained a cubic one by 3.5%.", "The moments on plutonium are the spins alone, without the orbital moment, which opposes the spin and is usually as large or larger. The real moments on plutonium, and their order, may be quite different, or they may vanish.", "Plutonium has no stable isotope, so this crystal is radioactive.", "With spin–orbit coupling a gap in r²SCAN is usually too narrow, so it needn't be nearer the real one than the gap without.", "r²SCAN can choose the wrong magnetic order, or give one to a crystal that really has none."], "structure": {"cell": {"a": 12.404, "b": 7.784, "c": 7.409, "beta": 121.16}, "sites": [["Rb", "4i", 0.3577, 0, 0.6059], ["Fe", "2a", 0, 0, 0], ["Pu", "2c", 0, 0, 0.5], ["Pu", "4e", 0.25, 0.25, 0], ["O", "4i", 0.0548, 0, 0.2929], ["O", "4i", 0.3249, 0, 0.0711], ["O", "8j", 0.127, 0.184, 0.0633], ["O", "8j", 0.1283, 0.1832, 0.6631]], "relaxed_in": "r²SCAN", "before_relaxation": {"source": "a calculated one from the Alexandria database", "space_group": "R-3m", "cell": {"a": 7.844, "c": 17.725}, "sites": [["Rb", "6c", 0, 0, 0.3693], ["Fe", "3a", 0, 0, 0], ["Pu", "9d", 0.5, 0, 0.5], ["O", "18h", 0.123, 0.877, 0.9372], ["O", "18h", 0.1274, 0.8726, 0.1948]]}}, "values": {"formation_energy_eV_per_atom": -2.362, "energy_above_hull_meV_per_atom": 79, "cohesive_energy_eV_per_atom": 5.14, "band_gap_eV": 0.79, "gap_is_direct": false, "least_direct_gap_eV": 0.82, "density_g_per_cm3": 6.24, "volume_Å3_per_atom": 17.0, "magnetic_order": "ferromagnetic", "kind_of_order_is_decided_in_this_method": true, "net_moment_μB_per_formula_unit": 10.0, "formation_energy_with_spin_orbit_eV_per_atom": -2.449, "band_gap_with_spin_orbit_eV": 0.59, "dimensions_of_bonding": 3, "is_polar": false, "nearest_neighbours_Å": {"Pu–O": 1.88, "Fe–O": 1.91, "Rb–O": 3.23}, "neighbours": {"Rb": "12 O at 3.23 to 3.81 Å [6 more O at 4.01 to 4.12 Å]", "Fe": "6 O (2 at 1.91 and 4 at 2.00 Å) [FeO₆ octahedron]", "Pu1": "6 O (2 at 1.97 and 4 at 2.01 Å) [PuO₆ octahedron]", "Pu2": "6 O (2 at 1.88, 2 at 2.10 and 2 at 2.21 Å) [PuO₆ octahedron, uneven bonds]", "O1 and O3": "1 Fe at 1.91 to 2.00 Å, 1 Pu at 1.88 to 1.97 Å and 1 Rb at 3.24 to 3.41 Å", "O2": "2 Pu at 2.10 Å (136° apart) and 3 Rb (1 at 3.39, 1 at 3.67 and 1 at 3.77 Å)", "O4": "2 Pu at 2.01 and 2.21 Å (135° apart) and 2 Rb at 3.23 and 3.40 Å"}, "shortest_distances_of_other_pairs_Å": {"Fe–Pu": 3.66, "Pu–Pu": 3.89}, "lowest_mixture_of_other_formulas": [{"formula": "RbPuO4", "space_group": "P2_1/c", "share_of_atoms": 0.667, "formation_energy_eV_per_atom": -2.411, "structure_is_by_analogy": true}, {"formula": "FeO2", "space_group": "P4_2/mnm", "share_of_atoms": 0.167, "formation_energy_eV_per_atom": -1.422, "structure_is_from": "our own calculations"}, {"formula": "PuO2", "space_group": "Fm-3m", "share_of_atoms": 0.167, "formation_energy_eV_per_atom": -3.581, "structure_is_from": "the Materials Project"}], "energy_above_that_mixture_meV_per_atom": 79}, "notes_on_the_results": {"notes": ["The crystal's relaxation began in space group R-3m with 18 atoms in the primitive cell, and didn't keep that symmetry.", "Through its 6 O, Fe shares corners with 6 Pu. Through its 6 O, each Pu shares corners with 2 Fe and 4 Pu (Pu–O–Pu 135 to 136°). That count leaves out Rb.", "The formation energy is relative to bcc Rb, ferromagnetic bcc Fe, distorted δ-Pu (not its usual form, antiferromagnetic in r²SCAN, unlike the real metal) and O₂ molecules.", "The band gap is indirect, from a point near k = (1, 0.33, −0.5) to a point near k = (0, 0.27, 0). Both edges of the gap belong to the majority spin. The least direct gap within one spin lies at the zone-boundary point k = (0.5, 0.5, 0). r²SCAN puts the filled 5f levels of plutonium too high and the empty ones too low, so the real gap may be much wider than r²SCAN's, as it was by 1.5 to 2 eV in our tests of three dioxides. Here k is in the reciprocal axes of the conventional cell."]}, "run_times": {"relaxation_and_ground_state": ["The learned potential PET-OMat, first guess at the structure, which DFT may not use (18 atoms): 10 s on 4 vCPUs (AMD EPYC).", "r²SCAN single point, 4 runs (18 atoms): from 19 s (4×4×4 k-mesh, light settings) to 85 s (4×4×4 k-mesh, spin-polarised, light settings) on 4 vCPUs (Intel Xeon), summing to 3.8 min.", "r²SCAN single point, 14 runs (spin-polarised): from 24 s (36 atoms, 32 k-points, light settings) to 3.2 min (36 atoms, 75 k-points) on 16 vCPUs, summing to 17 min.", "r²SCAN relaxation, 4 runs (spin-polarised): from 69 s (18 atoms, 5×5×5 k-mesh, 6 steps) to 15 min (36 atoms, 32 k-points, 16 steps) on 16 vCPUs, summing to 28 min.", "r²SCAN single point with band energies, 4 runs (18 atoms, spin-polarised): from 35 s (48 k-points, bands at 16 k-points) to 2.1 min (5×5×5 k-mesh, bands at 61 k-points) on 16 vCPUs, summing to 5.5 min.", "r²SCAN+SOC single point with band energies, 2 runs (18 atoms, 48 k-points): 2.8 min (bands at 16 k-points) and 12 min (with a search for the band edges over many further k-points) on 16 vCPUs (AMD EPYC).", "Together these used 18 vCPU-hours."]}}